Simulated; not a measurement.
{"formula": "CsSnPO4", "space_group": "Pnma", "property": "relaxed structure and formation energy", "method": {"name": "r²SCAN", "program": "dft", "known_error": "On oxides and halides in our tests, it missed measured formation enthalpies by 0.07 eV per atom and volumes by 1% on average. Its competing phases and elements may have used any of our builds. Put on one zero, their energies agreed within 0.13 meV per atom in nine of ten, but about one magnetic run in fifty ended in another state."}, "notes": ["A learned potential took the relaxation's first steps, and DFT finished it. No distortion of lower symmetry was looked for, except any that an order of spins or orbitals brings, so the crystal may be unstable against one.", "The values with spin–orbit coupling rest on a further run, with no atom moved. All the others leave it out.", "The hull is built from a list of measured and predicted phases of these elements, in the same method. Most of those were relaxed by a learned potential and then loosely by DFT, which in a few left the potential's cell as it was.", "A label such as O1 counts that element's sites, in the structure's order.", "The formation energy is relative to bcc Cs, grey Sn, black P (measured enthalpies usually start from red P or else from white P, which lies higher) and O₂ molecules.", "Our list of phases has no other structure of this formula, so none was compared.", "The gap in r²SCAN is typically 20 to 30% too narrow, by our tests."], "structure": {"cell": {"a": 16.132, "b": 5.503, "c": 6.245}, "sites": [["Cs", "4c", 0.1881, 0.25, 0.2299], ["Sn", "4c", 0.0234, 0.25, 0.778], ["P", "4c", 0.4021, 0.25, 0.1038], ["O", "4c", 0.353, 0.25, 0.8979], ["O", "4c", 0.498, 0.25, 0.0587], ["O", "8d", 0.1181, 0.5191, 0.7382]], "relaxed_in": "r²SCAN", "before_relaxation": {"source": "a guess, made by putting other elements into another crystal's structure, and relaxing or resizing it with learned potentials", "space_group": "Pnma", "cell": {"a": 16.252, "b": 5.508, "c": 6.14}, "sites": [["Cs", "4c", 0.1882, 0.25, 0.2344], ["Sn", "4c", 0.0246, 0.25, 0.7848], ["P", "4c", 0.402, 0.25, 0.1031], ["O", "4c", 0.3533, 0.25, 0.894], ["O", "4c", 0.4973, 0.25, 0.0581], ["O", "8d", 0.1184, 0.5194, 0.7403]]}}, "values": {"formation_energy_eV_per_atom": -2.174, "energy_above_hull_meV_per_atom": 0, "cohesive_energy_eV_per_atom": 4.84, "band_gap_eV": 3.57, "gap_is_direct": false, "least_direct_gap_eV": 3.93, "density_g_per_cm3": 4.15, "volume_Å3_per_atom": 19.8, "magnetic_order": "none", "formation_energy_with_spin_orbit_eV_per_atom": -2.171, "band_gap_with_spin_orbit_eV": 3.55, "least_direct_gap_with_spin_orbit_eV": 3.92, "dimensions_of_bonding": 3, "is_polar": false, "nearest_neighbours_Å": {"P–O": 1.51, "Sn–O": 2.14, "Cs–O": 3.02}, "neighbours": {"Cs": "10 O at 3.02 to 3.68 Å", "Sn": "3 O at 2.14 Å [SnO₃ trigonal pyramid]", "P": "4 O (1 at 1.51, 2 at 1.56 and 1 at 1.57 Å)", "O1": "1 P at 1.51 Å and 3 Cs (2 at 3.02 and 1 at 3.37 Å)", "O2": "1 P at 1.57 Å, 1 Sn at 2.14 Å (P–O–Sn 111°) and 1 Cs at 3.34 Å", "O3": "1 P at 1.56 Å, 1 Sn at 2.14 Å (P–O–Sn 119°) and 3 Cs (1 at 3.38, 1 at 3.59 and 1 at 3.68 Å)"}, "shortest_distances_of_other_pairs_Å": {"Cs–P": 3.54, "Cs–Sn": 3.88, "Sn–Sn": 3.98}, "lowest_mixture_of_other_formulas": [{"formula": "Cs2Sn(PO4)2", "space_group": "P-3", "share_of_atoms": 0.929, "formation_energy_eV_per_atom": -2.339, "structure_is_by_analogy": true}, {"formula": "Sn", "share_of_atoms": 0.071}], "energy_above_that_mixture_meV_per_atom": -3}, "notes_on_the_results": {"notes": ["Through its 3 O, Sn shares corners with 3 P. Through its 4 O, P shares corners with 3 Sn. That count leaves out Cs.", "The relaxed crystal is itself among the listed phases, one built by analogy with a form of CsSnPS₄.", "No moments survive from a start with parallel spins.", "The band gap is indirect, from Γ to a point near k = (0, 0.3, 0.5). The least direct gap lies at a point near k = (0.05, 0.31, 0.45). Here k is in the reciprocal axes of the conventional cell."]}, "run_times": {"relaxation_and_ground_state": ["The learned potential PET-MAD, first guess at the structure, which DFT may not use (28 atoms): 13 s on 4 vCPUs (AMD EPYC).", "r²SCAN single point, 2 runs (28 atoms): 19 s (12 k-points) and 74 s (18 k-points, spin-polarised) on 4 vCPUs (Intel Xeon).", "r²SCAN single point (28 atoms, 72 k-points): 20 s on 16 vCPUs (Intel Xeon).", "r²SCAN relaxation (28 atoms, 18 k-points, 7 steps): 24 s on 16 vCPUs (Intel Xeon).", "r²SCAN single point with band energies, 3 runs (28 atoms, 18 k-points): from 10 s to 24 s (both of those: bands at 15 k-points) on 16 vCPUs (Intel Xeon), summing to 57 s.", "r²SCAN+SOC single point with band energies (28 atoms, 12 k-points, bands at 15 k-points): 32 s on 16 vCPUs (Intel Xeon).", "Together these used 43 vCPU-minutes."]}}